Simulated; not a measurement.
{"material": "amorphous Si₈₉La₁₁ oxide", "nominal_atomic_percent": {"La": 3.74, "O": 66.04, "Si": 30.22}, "how_its_cells_were_made": "The learned potential PET-MAD-S 1.6 cooled 6 melts of about 101 atoms (starting temperature 4100 to 4400 K) at 90 to 97 K/ps, with its pressure corrected to DFT's, to 45% of their starting temperature, and then to 300 K in a few ps. VASP, in r²SCAN+rVV10 without spin, then relaxed each glass's atoms and volume at 0 K. Springs kept the hot anions from pairing. So fast a quench leaves more disorder than a real glass has, and the composition may really crystallise or unmix.", "cell": "Number 2 of 6. One cell's values scatter about the glass's.", "atoms_in_the_cell": {"La": 4, "O": 66, "Si": 30}, "structure": {"method": "A learned potential's quench, last relaxed in r²SCAN+rVV10 by our DFT code.", "cubic_cell_side_angstrom": 11.228, "positions_angstrom": {"La": [[0.67, 10.46, 9.14], [7.17, 4.91, 7.77], [6.13, 7.89, 11.09], [7.5, 5.18, 2.73]], "O": [[8.6, 9.28, 1.13], [4.76, 7.44, 8.79], [2.43, 10.54, 6.64], [5.32, 1.0, 1.73], [4.71, 5.85, 6.61], [2.73, 0.85, 1.89], [4.42, 1.01, 6.37], [6.57, 9.85, 9.78], [1.84, 1.74, 6.07], [8.67, 0.38, 9.45], [0.29, 4.99, 2.47], [1.8, 8.21, 5.81], [4.19, 5.23, 4.03], [8.99, 11.21, 5.68], [9.91, 2.29, 10.69], [0.83, 9.12, 10.86], [1.01, 1.15, 11.06], [4.88, 3.13, 9.1], [4.2, 1.84, 3.91], [10.69, 2.67, 5.58], [0.22, 5.18, 8.52], [0.56, 7.25, 3.77], [9.46, 8.06, 10.31], [4.36, 8.51, 6.47], [6.33, 2.78, 0.12], [9.4, 6.1, 3.52], [3.21, 7.95, 10.77], [0.14, 0.38, 4.52], [6.8, 7.21, 7.28], [2.49, 9.1, 1.84], [7.06, 0.11, 7.45], [6.71, 5.27, 5.0], [5.08, 9.1, 1.4], [2.21, 3.51, 1.52], [7.8, 0.67, 1.3], [9.28, 6.67, 8.15], [6.32, 5.18, 9.95], [1.28, 2.8, 3.81], [2.54, 6.22, 8.71], [4.1, 10.48, 3.43], [9.28, 10.6, 3.22], [10.22, 2.03, 8.11], [4.18, 4.46, 0.02], [4.01, 7.8, 3.49], [10.6, 9.16, 5.15], [8.21, 2.36, 6.42], [8.02, 6.79, 0.85], [9.56, 4.48, 6.96], [2.89, 1.18, 8.41], [5.13, 3.41, 5.79], [10.99, 2.51, 1.79], [2.97, 6.01, 1.81], [2.55, 8.79, 8.34], [8.01, 3.09, 9.0], [7.11, 2.9, 2.6], [8.55, 9.33, 8.17], [10.27, 0.07, 0.92], [3.44, 1.92, 10.77], [6.54, 1.11, 5.03], [11.04, 6.62, 6.2], [10.57, 7.31, 1.45], [5.57, 6.27, 1.96], [2.26, 3.58, 8.93], [1.62, 5.2, 10.88], [11.01, 8.68, 8.24], [2.86, 10.59, 10.89]], "Si": [[7.6, 10.51, 8.78], [5.53, 3.89, 10.47], [10.78, 6.41, 2.81], [2.92, 0.84, 6.82], [0.33, 7.84, 5.24], [4.22, 6.33, 2.81], [2.56, 0.83, 0.3], [9.06, 1.97, 9.34], [9.56, 8.2, 8.71], [3.98, 9.11, 2.55], [2.79, 4.81, 0.74], [0.87, 3.51, 2.43], [6.67, 1.88, 1.47], [3.41, 2.48, 9.26], [1.63, 5.02, 9.28], [4.12, 0.73, 2.74], [8.91, 10.78, 1.66], [5.13, 1.89, 5.22], [0.68, 1.85, 4.95], [5.24, 7.32, 7.19], [10.44, 5.79, 7.42], [9.7, 2.85, 6.81], [2.83, 8.98, 6.72], [5.18, 4.98, 5.28], [9.24, 7.82, 0.67], [10.81, 1.53, 0.54], [10.07, 10.61, 4.62], [7.69, 0.82, 6.15], [2.29, 9.14, 0.26], [3.21, 7.57, 9.2]]}}, "density": {"method": "The volume that VASP's r²SCAN+rVV10 gave after the learned potential's quench.", "known_error": "It was 4% from the measured density (root mean square) in 45 oxide glasses and dense films.", "g_per_cm3": 2.88}, "thermal_conductivity": {"method": "Calculated by the harmonic theory of Allen and Feldman, in r²SCAN+rVV10 without spin, by our plane-wave PAW DFT code. That relaxed the cell's atoms again at its volume, to 0.003 eV/Å, and found its force constants by perturbation theory, at 500 eV and Γ. They were interpolated to 4×4×4 wavevectors, with the long-ranged forces of the Born charges. A mode's diffusivity sums its couplings to the others by the heat flux, and we gave that sum's delta function a Gaussian's standard deviation of 1.4 meV, which is four spacings of the lower half of the modes. The modes have Bose–Einstein statistics, and the structure is frozen at every temperature. Anharmonicity, the long free paths of sound waves, any electrons' heat and a film's interfaces are left out.", "known_error": "It usually reads low, and it failed its check on films. For about 55 bulk oxide glasses at room temperature, it gave a median 0.8 of the measured value, and 0.65 to 1.1 for eight in ten. About a quarter of those were measured as diffusivities, which we multiplied by our own heat capacities. For 19 oxide and nitride films the median was 0.8 too, but that range was 0.5 to 1.6, and it predicted the changes between one laboratory's films no better than assuming none. In–Zn and In–Ga–Zn oxides read 0.45 to 0.75, and no oxide of Hf or Zr could be checked. Other temperatures are nearly unchecked, and the cold values can be much lower still, as Si₃N₄'s was at 100 K.", "cautions": ["Some of these results are doubtful; see the notes after them."], "at_300_k_w_per_m_k": 0.889, "along_x_y_and_z_at_300_k_w_per_m_k": [0.66, 1.13, 0.876], "by_temperature_w_per_m_k": {"100 K": 0.444, "150 K": 0.615, "200 K": 0.735, "250 K": 0.823, "300 K": 0.889, "400 K": 0.98, "500 K": 1.04, "600 K": 1.07}, "notes_on_the_results": {"cautions": ["In this cell, some interpolated modes away from Γ are imaginary, and are left out."]}}, "dielectric_response": {"method": "Perturbation theory in r²SCAN+rVV10 by our DFT code, on a shifted 2×2×2 mesh, with the ions' part from the harmonic modes at Γ. One soft mode can dominate that part in a cell.", "known_error": "These weren't themselves checked against measurements. In 356 oxide cells both constants were a median 2% above those of a method in VASP, whose static constant erred by about 25% against measured oxides. That one was 1.6 to 1.8 times too high for five of nine films with much La or Zr, and only 0.4 to 0.6 of the four highest measured constants, those of Nb₂O₅, SrTa₂O₆, LaLuO₃ and a bismuth borate.", "electronic_dielectric_constant": 2.45, "static_dielectric_constant": 5.96, "mean_born_charges_e": {"La": 3.75, "O": -1.71, "Si": 3.27}}, "run_times": ["r²SCAN+rVV10 relaxation, perturbation theory with a field and Allen–Feldman sums in our DFT code (100 atoms): 425 s on 16 vCPUs (AMD EPYC)."]}